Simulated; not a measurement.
{"formula": "BaSe", "space_group": "Fm-3m", "property": "relaxed structure and ground state", "method": {"name": "PBE", "program": "dft", "in_general": "The crystal is relaxed with density functional theory in a plane-wave PAW code, using PBE, a GGA functional, with spin. DFT starts from a learned potential's guess (PET-MAD or PET-OMat) where that lies near the starting structure, and from the starting structure too where the guess goes far. A few collinear magnetic orders are tried wherever a moment survives, and the relaxation keeps the starting symmetry unless such an order lowers it. All this is at 0 K, for perfectly ordered crystals, without zero-point energy, spin–orbit coupling, a Hubbard U or long-range dispersion forces."}, "values": {"volume_Å3_per_atom": 36.88, "density_g_per_cm3": 4.87, "formation_energy_eV_per_atom": -2.083, "band_gap_eV": 2.02, "least_direct_gap_eV": 2.23, "magnetic_order": "none"}, "structure": {"cell": {"a": 6.657}, "sites": [["Ba", "4a", 0, 0, 0], ["Se", "4b", 0.5, 0.5, 0.5]], "relaxed_in": "PBE", "starting_structure": "a measured one from the Crystallography Open Database", "before_relaxation": {"space_group": "Fm-3m", "cell": {"a": 6.6}, "sites": [["Ba", "4a", 0, 0, 0], ["Se", "4b", 0.5, 0.5, 0.5]]}}, "measured": ["Measured at an unlisted temperature: a = 6.600 Å (Wyckoff, Crystal Structures, volume 1, 1963; COD 9008601). The relaxed volume is 2.6% larger."], "notes_on_the_results": {"notes": ["Relaxed BaSe: space group Fm-3m, 2 atoms in the primitive cell, 36.88 Å³ per atom, 4.87 g/cm³", "Neighbours: Ba has 6 Se at 3.33 Å [BaSe₆ octahedron]. Se has 6 Ba at 3.33 Å.", "Formation energy: −2.083 eV per atom, from bcc Ba (space group Im-3m) and trigonal Se (space group P3_121).", "Magnetism: no moments survive from a start with parallel spins.", "Band gap (PBE): 2.02 eV, indirect, from Γ to X. The least direct gap is 2.23 eV, at X."]}, "run_times": {"this_calculation": ["PBE single point (2 atoms, 5×5×5 k-mesh, spin-polarised): 4 s on 4 vCPUs (Intel Xeon).", "PBE relaxation, 2 runs (2 atoms): 3 s (5×5×5 k-mesh, 4 steps) and 6 s (8×8×8 k-mesh, 3 steps) on 4 vCPUs (Intel Xeon).", "PBE single point with band energies, 3 runs (2 atoms, 5×5×5 k-mesh): from 3 s (bands at 47 k-points) to 5 s (bands at 11 k-points) on 4 vCPUs (Intel Xeon), summing to 11 s.", "Together these used 96 vCPU-seconds."]}}